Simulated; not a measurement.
{"formula": "Rb2S2O3·H2O", "space_group": "C2/m", "property": "infrared spectrum", "method": {"name": "r²SCAN, from the harmonic vibrations at Γ and the Born charges", "program": "dft", "known_error": "In our tests of r²SCAN on 200 measured infrared and Raman lines of 41 crystals, half of the frequencies were within 1.6% and nine in ten within 7%, soft ones worst, but no intensity was compared with a measurement."}, "notes": ["By symmetry, the optical modes are 19Ag + 11Bg, seen in Raman spectra alone; and 10Au + 17Bu, seen in infrared spectra alone.", "Only a few kinds of bond are examined in naming a mode's motion, so it may also stretch others.", "The lines are at their harmonic, transverse frequencies, and a negative one is imaginary. Stability away from Γ wasn't calculated. Intensities are areas, averaged over directions and for a mole of the formula as it's written. A relative one has the largest as 100, and is null where symmetry forbids the line. Brackets give the direction of the field that is absorbed. Only the main shares of the kinetic energy are given.", "Harmonic stretches of bonds to H lie several per cent above the real ones.", "The remaining notes are on the crystal's structure and ground state.", "The gap in r²SCAN is typically 20 to 30% too narrow, by our tests."], "caution": "Some of these results are doubtful; see the notes after them.", "structure": {"cell": {"a": 10.313, "b": 5.938, "c": 11.871, "beta": 114.82}, "sites": [["Rb", "4i", 0.1316, 0, 0.4281], ["Rb", "4i", 0.3277, 0, 0.8301], ["H", "4i", -0.0526, 0, 0.0878], ["H", "4i", 0.1136, 0, 0.1342], ["S", "4i", 0.3193, 0, 0.1246], ["S", "4i", 0.4113, 0, 0.3149], ["O", "4i", 0.0358, 0, 0.1617], ["O", "4i", 0.4324, 0, 0.6432], ["O", "8j", 0.1369, 0.2953, 0.6432]], "relaxed_in": "r²SCAN", "starting_structure": "a calculated one from the Materials Project"}, "values": {"infrared_active_lines": 27, "strongest_line_cm-1": null, "as_calculated_for_the_unstable_structure": {"strongest_line_cm-1": 3290, "its_intensity_km_per_mol": 1632, "total_intensity_km_per_mol": 5166, "highest_polar_longitudinal_frequency_cm-1": 3780, "lines": [{"frequency_cm-1": -122, "symmetry": "Bg", "relative_intensity": null, "raman_active": true, "kinetic_energy": "H 86%", "motion": "turns H₂O groups"}, {"frequency_cm-1": 31, "symmetry": "Bg", "relative_intensity": null, "raman_active": true, "kinetic_energy": "Rb 50%, S 23%, O 23%"}, {"frequency_cm-1": 40, "symmetry": "Ag", "relative_intensity": null, "raman_active": true, "kinetic_energy": "Rb 54%, S 23%, O 22%"}, {"frequency_cm-1": 65, "symmetry": "Au (∥ b)", "relative_intensity": 2, "raman_active": false, "kinetic_energy": "O 39%, Rb 23%, H 21%"}, {"frequency_cm-1": 66, "symmetry": "Ag", "relative_intensity": null, "raman_active": true, "kinetic_energy": "Rb 85%"}, {"frequency_cm-1": 70, "symmetry": "Au (∥ b)", "relative_intensity": 2, "raman_active": false, "kinetic_energy": "Rb 64%, S 28%"}, {"frequency_cm-1": 71, "symmetry": "Bu (⊥ b)", "relative_intensity": 0, "raman_active": false, "kinetic_energy": "Rb 96%"}, {"frequency_cm-1": 75, "symmetry": "Bg", "relative_intensity": null, "raman_active": true, "kinetic_energy": "O 76%, Rb 21%", "motion": "shifts H₂O groups"}, {"frequency_cm-1": 77, "symmetry": "Ag", "relative_intensity": null, "raman_active": true, "kinetic_energy": "Rb 81%"}, {"frequency_cm-1": 80, "symmetry": "Au (∥ b)", "relative_intensity": 5, "raman_active": false, "kinetic_energy": "O 53%, Rb 30%, S 17%"}, {"frequency_cm-1": 82, "symmetry": "Bu (⊥ b)", "relative_intensity": 2, "raman_active": false, "kinetic_energy": "Rb 71%, O 19%"}, {"frequency_cm-1": 84, "symmetry": "Bg", "relative_intensity": null, "raman_active": true, "kinetic_energy": "Rb 95%"}, {"frequency_cm-1": 85, "symmetry": "Ag", "relative_intensity": null, "raman_active": true, "kinetic_energy": "Rb 97%"}, {"frequency_cm-1": 93, "symmetry": "Bu (⊥ b)", "relative_intensity": 3, "raman_active": false, "kinetic_energy": "Rb 35%, S 34%, O 29%"}, {"frequency_cm-1": 95, "symmetry": "Ag", "relative_intensity": null, "raman_active": true, "kinetic_energy": "Rb 40%, S 30%, O 28%"}, {"frequency_cm-1": 105, "symmetry": "Bg", "relative_intensity": null, "raman_active": true, "kinetic_energy": "O 95%", "motion": "turns S₂O₃ groups"}, {"frequency_cm-1": 109, "symmetry": "Bu (⊥ b)", "relative_intensity": 4, "raman_active": false, "kinetic_energy": "Rb 51%, S 29%, O 20%"}, {"frequency_cm-1": 112, "symmetry": "Au (∥ b)", "relative_intensity": 1, "raman_active": false, "kinetic_energy": "O 90%", "motion": "turns S₂O₃ groups"}, {"frequency_cm-1": 120, "symmetry": "Bg", "relative_intensity": null, "raman_active": true, "kinetic_energy": "S 52%, O 25%"}, {"frequency_cm-1": 123, "symmetry": "Bg", "relative_intensity": null, "raman_active": true, "kinetic_energy": "O 62%, S 22%, Rb 16%"}, {"frequency_cm-1": 124, "symmetry": "Au (∥ b)", "relative_intensity": 2, "raman_active": false, "kinetic_energy": "O 64%, S 19%, Rb 17%", "motion": "turns S₂O₃ groups"}, {"frequency_cm-1": 127, "symmetry": "Ag", "relative_intensity": null, "raman_active": true, "kinetic_energy": "S 44%, O 34%, Rb 21%", "motion": "shifts S₂O₃ groups"}, {"frequency_cm-1": 131, "symmetry": "Bu (⊥ b)", "relative_intensity": 3, "raman_active": false, "kinetic_energy": "O 63%, S 23%"}, {"frequency_cm-1": 134, "symmetry": "Ag", "relative_intensity": null, "raman_active": true, "kinetic_energy": "O 60%, S 29%"}, {"frequency_cm-1": 150, "symmetry": "Bu (⊥ b)", "relative_intensity": 0, "raman_active": false, "kinetic_energy": "O 72%, Rb 20%", "motion": "shifts H₂O groups"}, {"frequency_cm-1": 163, "symmetry": "Ag", "relative_intensity": null, "raman_active": true, "kinetic_energy": "O 78%", "motion": "shifts H₂O groups"}, {"frequency_cm-1": 203, "symmetry": "Au (∥ b)", "relative_intensity": 12, "raman_active": false, "kinetic_energy": "H 73%", "motion": "turns H₂O groups"}, {"frequency_cm-1": 215, "symmetry": "Ag", "relative_intensity": null, "raman_active": true, "kinetic_energy": "O 71%, S 22%", "motion": "shifts H₂O groups"}, {"frequency_cm-1": 218, "symmetry": "Bu (⊥ b)", "relative_intensity": 0, "raman_active": false, "kinetic_energy": "O 68%, S 26%", "motion": "shifts H₂O groups"}, {"frequency_cm-1": 323, "symmetry": "Bg", "relative_intensity": null, "raman_active": true, "kinetic_energy": "O 79%, S 21%", "motion": "bends S₂O₃ groups"}, {"frequency_cm-1": 330, "symmetry": "Au (∥ b)", "relative_intensity": 0, "raman_active": false, "kinetic_energy": "O 77%, S 21%", "motion": "bends S₂O₃ groups"}, {"frequency_cm-1": 334, "symmetry": "Ag", "relative_intensity": null, "raman_active": true, "kinetic_energy": "O 69%, S 30%", "motion": "bends S₂O₃ groups"}, {"frequency_cm-1": 341, "symmetry": "Bu (⊥ b)", "relative_intensity": 0, "raman_active": false, "kinetic_energy": "O 70%, S 29%", "motion": "bends S₂O₃ groups"}, {"frequency_cm-1": 417, "symmetry": "Bu (⊥ b)", "relative_intensity": 0, "raman_active": false, "kinetic_energy": "S 71%, O 27%", "motion": "stretches S–S"}, {"frequency_cm-1": 419, "symmetry": "Ag", "relative_intensity": null, "raman_active": true, "kinetic_energy": "S 69%, O 28%"}, {"frequency_cm-1": 484, "symmetry": "Ag", "relative_intensity": null, "raman_active": true, "kinetic_energy": "H 82%", "motion": "turns H₂O groups"}, {"frequency_cm-1": 515, "symmetry": "Bu (⊥ b)", "relative_intensity": 11, "raman_active": false, "kinetic_energy": "H 46%, O 44%"}, {"frequency_cm-1": 527, "symmetry": "Bg", "relative_intensity": null, "raman_active": true, "kinetic_energy": "O 79%, S 21%", "motion": "bends S₂O₃ groups"}, {"frequency_cm-1": 528, "symmetry": "Au (∥ b)", "relative_intensity": 1, "raman_active": false, "kinetic_energy": "O 80%, S 19%", "motion": "bends S₂O₃ groups"}, {"frequency_cm-1": 535, "symmetry": "Ag", "relative_intensity": null, "raman_active": true, "kinetic_energy": "O 69%, S 19%", "motion": "bends S₂O₃ groups"}, {"frequency_cm-1": 549, "symmetry": "Bu (⊥ b)", "relative_intensity": 2, "raman_active": false, "kinetic_energy": "H 49%, O 40%"}, {"frequency_cm-1": 614, "symmetry": "Bu (⊥ b)", "relative_intensity": 36, "raman_active": false, "kinetic_energy": "S 57%, O 42%", "motion": "bends S₂O₃ groups"}, {"frequency_cm-1": 669, "symmetry": "Ag", "relative_intensity": null, "raman_active": true, "kinetic_energy": "S 51%, O 49%", "motion": "bends S₂O₃ groups"}, {"frequency_cm-1": 689, "symmetry": "Bg", "relative_intensity": null, "raman_active": true, "kinetic_energy": "H 99%", "motion": "turns H₂O groups"}, {"frequency_cm-1": 696, "symmetry": "Au (∥ b)", "relative_intensity": 4, "raman_active": false, "kinetic_energy": "H 99%", "motion": "turns H₂O groups"}, {"frequency_cm-1": 993, "symmetry": "Bu (⊥ b)", "relative_intensity": 27, "raman_active": false, "kinetic_energy": "O 88%", "motion": "stretches S–O symmetrically"}, {"frequency_cm-1": 1019, "symmetry": "Ag", "relative_intensity": null, "raman_active": true, "kinetic_energy": "O 84%, S 16%", "motion": "stretches S–O symmetrically"}, {"frequency_cm-1": 1134, "symmetry": "Bg", "relative_intensity": null, "raman_active": true, "kinetic_energy": "O 56%, S 44%", "motion": "stretches S–O antisymmetrically"}, {"frequency_cm-1": 1142, "symmetry": "Ag", "relative_intensity": null, "raman_active": true, "kinetic_energy": "O 56%, S 44%", "motion": "stretches S–O antisymmetrically"}, {"frequency_cm-1": 1144, "symmetry": "Au (∥ b)", "relative_intensity": 36, "raman_active": false, "kinetic_energy": "O 56%, S 44%", "motion": "stretches S–O antisymmetrically"}, {"frequency_cm-1": 1152, "symmetry": "Bu (⊥ b)", "relative_intensity": 36, "raman_active": false, "kinetic_energy": "O 56%, S 44%", "motion": "stretches S–O antisymmetrically"}, {"frequency_cm-1": 1593, "symmetry": "Bu (⊥ b)", "relative_intensity": 3, "raman_active": false, "kinetic_energy": "H 94%", "motion": "bends H₂O groups"}, {"frequency_cm-1": 1649, "symmetry": "Ag", "relative_intensity": null, "raman_active": true, "kinetic_energy": "H 94%", "motion": "bends H₂O groups"}, {"frequency_cm-1": 3290, "symmetry": "Bu (⊥ b)", "relative_intensity": 100, "raman_active": false, "kinetic_energy": "H 94%", "motion": "stretches O–H"}, {"frequency_cm-1": 3292, "symmetry": "Ag", "relative_intensity": null, "raman_active": true, "kinetic_energy": "H 94%", "motion": "stretches O–H"}, {"frequency_cm-1": 3769, "symmetry": "Ag", "relative_intensity": null, "raman_active": true, "kinetic_energy": "H 94%", "motion": "stretches O–H"}, {"frequency_cm-1": 3774, "symmetry": "Bu (⊥ b)", "relative_intensity": 22, "raman_active": false, "kinetic_energy": "H 94%", "motion": "stretches O–H"}]}}, "ground_state": {"method": "r²SCAN", "program": "dft", "energy_above_hull_meV_per_atom": 44, "magnetic_order": "none"}, "notes_on_the_results": {"notes": ["No line or strength counts as a value, since the structure is unstable.", "The Born charges, as means over directions and each element's atoms, are 1.28 for Rb, 0.49 for H, 0.95 for S and −1.36 for O. A line's dipole needn't follow from the mean Born charges, since their principal values run from 0.11 to 1.33 for H, from −1.82 to 4.01 for S and from −2.38 to −0.59 for O.", "An imaginary frequency means that in r²SCAN the crystal would distort along that vibration. Moving the atoms along the vibration at 122i cm⁻¹ would lower the space group to P-1.", "The remaining notes are on the crystal's structure and ground state.", "The crystal's relaxation moved far from the starting structure."]}, "run_times": {"this_property": ["r²SCAN DFPT Γ-point phonons, permittivity and Born charges with their ground state (20 atoms, 32 k-points, further k-points of its own for the field's response): 24 s on 16 vCPUs (AMD EPYC)."]}}